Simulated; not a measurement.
{"formula": "MoSBr", "space_group": "F-43m", "property": "effective masses", "method": {"name": "r²SCAN without spin–orbit coupling or phonons, as the bare bands' conductivity masses, averaged over each edge's carriers at 300 K", "program": "The DFT code and BoltzTraP2 26.3.1", "known_error": "We have no test on bands as narrow as its holes', whose masses depend strongly on the functional, and whose real carriers often hop as small polarons, while in our tests the electrons' masses of 12 semiconductors were 8% off HSE06's."}, "notes": ["The distance to the next band is the least at one k-point, among the states within 0.1 eV of the edge.", "Coordinates of k are in the reciprocal axes of the conventional cell."], "structure": {"cell": {"a": 10.027}, "sites": [["Mo", "16e", 0.0976, 0.0976, 0.0976], ["S", "16e", 0.8689, 0.8689, 0.8689], ["Br", "16e", 0.3718, 0.3718, 0.3718]], "relaxed_in": "r²SCAN", "starting_structure": "a calculated one from the Materials Project"}, "values": {"electron_mass_mₑ": 0.77, "electron_density_of_states_mass_mₑ": 1.6, "effective_density_of_conduction_states_at_300_K_per_cm3": 4.9e+19, "conduction_bottom_at": "X", "distance_to_the_next_conduction_band_eV": 0.76, "hole_mass_mₑ": 14, "hole_density_of_states_mass_mₑ": 29, "effective_density_of_valence_states_at_300_K_per_cm3": 3.9e+21, "valence_top_at": "near k = (0.67, 0.56, 0)", "distance_to_the_next_valence_band_eV": 0.0}, "ground_state": {"method": "r²SCAN", "program": "dft", "energy_above_hull_meV_per_atom": 0, "magnetic_order": "none"}, "notes_on_the_results": {"notes": ["The remaining notes are on the crystal's structure and ground state.", "At its size, the gap in r²SCAN is typically 20 to 40% too narrow, by our tests, and can be under half the real one."]}, "run_times": {"this_property": ["r²SCAN single point with band energies, 2 runs (12 atoms, 4×4×4 k-mesh): 8 s (bands at 1 k-point) and 10 s (bands at 16 k-points) on 4 vCPUs (AMD EPYC).", "r²SCAN single point with band energies, 4 runs (12 atoms, 4×4×4 k-mesh): from 9 s (bands at 84 k-points) to 24 s (bands at 320 k-points) on 16 vCPUs, summing to 63 s.", "BoltzTraP2, band interpolation and Boltzmann transport (12 atoms, 4 bands, 159 irreducible k-points): 3 s on 4 vCPUs (Intel Xeon).", "Together these used 18 vCPU-minutes."]}}